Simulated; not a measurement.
{"formula": "MnCrS4", "space_group": "C2/m", "property": "optical response and colour of a metal", "method": {"name": "r²SCAN+rVV10", "program": "dft", "known_error": "In our tests on 21 metals, its reflectance near 633 nm missed the measured one by 4 percentage points in the median, but by 19 to 28 in copper, TiN and AuAl₂, and in an earlier test by 38 in VN."}, "notes": ["The spectrum is that of independent particles, without local fields or spin–orbit coupling. The free electrons' damping isn't calculated, but taken as 0.1 eV. The transitions between bands are smeared by 0.1 eV, and their lifetimes, which would smooth peaks and dips, are left out.", "A reflectance is a flat surface's at normal incidence, and the colour is that of its mirror reflection in daylight. They and ε are means over polarisations. The film is free-standing and has that mean ε, and the sunlight is AM1.5G. The sphere is far smaller than the wavelength, and a value for a range is a mean over photon energy. The dip is the lowest clear local minimum from 390 to 750 nm, and its place is only rough.", "These are the figures of the magnetic order that is given, and can change much with that order. The plasma energy and colour can be far off if the moments are false. Local fields would change ε most for light polarised perpendicular to its layers.", "The lowest plasmon is taken as the first energy at which ε₁ rises through zero with an ε₂ under 2, or under 5 if that zero is sharp. The strongest peak of energy loss can lie far higher.", "The remaining notes are on the crystal's structure and ground state.", "Without a U, r²SCAN+rVV10 can turn an insulating sulfide or selenide with moments into a metal, as r²SCAN did GaV₄S₈ in our tests, though most such metals had no gap in HSE06 either.", "r²SCAN+rVV10 can give a metal moments that are too large, or that the real one lacks, and can choose the wrong order."], "structure": {"cell": {"a": 12.137, "b": 3.373, "c": 5.846, "beta": 118.65}, "sites": [["Mn", "2a", 0, 0, 0], ["Cr", "2d", 0, 0.5, 0.5], ["S", "4i", 0.1234, 0, 0.4532], ["S", "4i", 0.3772, 0, 0.0409]], "relaxed_in": "r²SCAN+rVV10", "starting_structure": "a calculated one from the Alexandria database"}, "values": {"unscreened_plasma_energy_of_free_electrons_eV": 2.6, "least_unscreened_plasma_energy_over_polarisations_eV": 2.2, "polarisation_of_plasmon_and_onset": "in the direction in which the crystal conducts best", "lowest_plasmon_eV": 7.02, "interband_onset_eV": null, "reflectance_percent": {"450 nm": 38, "550 nm": 34, "633 nm": 35, "650 nm": 35}, "permittivity_at_633_nm": {"ε1": 6.4, "ε2": 9.5}, "dip_in_reflectance": {"wavelength_nm": 540, "reflectance_percent": 34}, "interband_ε2": {"0.5 eV": 23, "0.75 eV": 17, "1 eV": 11, "1.25 eV": 12, "1.5 eV": 9.0, "2 eV": 9.3, "3 eV": 11, "5 eV": 6.9}, "colour_CIELAB": {"L*": 65, "a*": 2, "b*": -4, "C*": 4}, "sunlight_absorbed_by_an_opaque_piece_percent": 61, "daylight_through_a_10_nm_film_percent": 42, "width_of_hyperbolic_range_eV": 0.0, "absorption_of_a_small_sphere_in_water_um2_per_um3": {"400 to 700 nm": 13, "700 to 1350 nm": 8.4}, "mean_interband_ε2_from_800_to_2500_nm": 14}, "ground_state": {"method": "r²SCAN+rVV10", "program": "dft", "energy_above_hull_meV_per_atom": 58, "magnetic_order": "ferromagnetic"}, "notes_on_the_results": {"notes": ["The free electrons' plasma energy is 2.60 eV (2.9 along b, 2.6 at 9° from c and 2.2 nearly perpendicular to the bc plane). The plasmon is given for light polarised in the direction in which the crystal conducts best. That polarisation's ε₁ first rises through zero at 0.98 eV, but with an ε₂ of 11 that is too damped to count as a plasmon. The lowest zero that is sharp, or has little loss, is the plasmon at 7.02 eV.", "Up to 8 eV, the mean ε₂ of the transitions between bands has a local peak of 11 at 2.8 eV. For light polarised in the direction in which the crystal conducts best, the ε₂ of the transitions between bands is already over 1 at 0.3 eV, the lowest energy that is looked at, so no onset is given. A clear window, in which it stays under 1 just above the plasmon, is looked for only where the plasmon lies under 5 eV.", "At 633 nm, depending on the polarisation, the reflectance runs from 30 to 38%, a contrast of 9 points by the unrounded values.", "The absorption of a small sphere of it in water has no strong, clear peak between 0.5 and 5 eV, but rises to 67 μm² per μm³ by 5 eV. The sphere's plasmon needs ε₁ near −3.5 and a small ε₂.", "From 3.69 eV to 5.48 eV, ε₁ is negative for one polarisation and positive for another, and that is the widest of several such stretches. But to count as hyperbolic it has to be larger in size than ε₂ in both, and no such range is 0.05 eV wide. Within that stretch it comes nearest at 5.00 eV, where ε is −1.8 + 6.3i along b and 1.6 + 7.4i nearly perpendicular to the bc plane."]}, "run_times": {"this_property": ["r²SCAN+rVV10 single point with independent-particle optics (6 atoms, 960 k-points, 480-point k-mesh for the optics, 72 bands, k·p interpolation between the k-points, spin-polarised): 42 s on 16 vCPUs (AMD EPYC)."]}}